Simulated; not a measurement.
{"formula": "HgCr2Se4", "space_group": "Fd-3m", "property": "sound speeds, the Debye temperature, and rough estimates of the thermal conductivity", "method": {"name": "Christoffel's equation for sound, starting from the crystal as relaxed in PBE", "program": "dft", "run_in": "PBE", "by_quantity": ["Debye temperature, longitudinal speed of sound, transverse speed of sound: PBE, from the elastic constants"], "in_general": "The elastic constants, from strained cells in the ground state's own method, give the speeds and the Debye temperature. Cahill's model gives the conductivity of a glass, and Slack's formula a rough one for the crystal, with no scattering calculated and the anharmonicity guessed from Poisson's ratio. In our test on 51 measured crystals, with r²SCAN's elastic constants, Slack's was typically off by a factor of 2.6, either way. The ground state's own program gives the stresses. Our own scripts fit the elastic constants to them, and apply the published formulas.", "caveats": ["The ground state's runs didn't search the filling of the open d or f shell, so a state of lower energy, perhaps with a gap, may have been missed."]}, "structure": {"origin_choice": 2, "cell": {"a": 10.886}, "sites": [["Hg", "8a", 0.125, 0.125, 0.125], ["Cr", "16d", 0.5, 0.5, 0.5], ["Se", "32e", 0.2665, 0.2665, 0.2665]], "relaxed_in": "PBE", "starting_structure": "a calculated one from the Materials Project"}, "values": {"longitudinal_sound_speed_of_a_polycrystal_in_km/s": 3.89, "shear_sound_speed_of_a_polycrystal_in_km/s": 1.94, "Debye_mean_of_the_sound_speeds_in_km/s": 2.17, "highest_sound_speed_in_any_direction_in_km/s": 4.08, "lowest_sound_speed_in_any_direction_in_km/s": 1.6, "acoustic_impedance_of_a_polycrystal_in_MRayl": 24.9, "Debye_temperature_from_the_elastic_constants_in_K": 227, "least_lattice_thermal_conductivity_at_300_K_by_Cahill's_model_in_W/(m_K)": 0.51, "lattice_thermal_conductivity_at_300_K_by_Slack's_formula_in_W/(m_K)": null}, "notes_on_the_results": {"notes": ["Sound, from the elastic constants by the DFT code's PBE: in a polycrystal 3.89 km/s lengthwise and 1.94 in shear, from a bulk modulus of 64.6 GPa, a shear modulus of 24.2 GPa and a density of 6.39 g/cm³. Its acoustic impedance is 24.9 MRayl.", "The three waves' speeds in km/s are 3.68, 2.22 and 2.22 along a. Over all directions they range from 1.60 to 4.08.", "Debye temperature: 227 K, from a mean speed of 2.17 km/s, which is over the single crystal's directions and weights the slowest waves most.", "Cahill's model gives 0.51 W/(m K) at 300 K for the conductivity that its lattice would have as a glass, which is roughly the least that it could have.", "In PBE it is a metal, whose electrons carry and scatter heat, so Slack's estimate is left out."]}, "run_times": {"this_calculation": ["PBE relaxation in a fixed cell for the elastic constants, 3 runs (14 atoms, 9×9×9 k-mesh, spin-polarised): from 12 s (1 step) to 8.4 min (4 steps) on 16 vCPUs, summing to 17 min."]}}